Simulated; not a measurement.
{"formula": "Cs4Ce3YSe8", "space_group": "R-3m", "property": "orbital make-up of the electronic states", "method": {"name": "r²SCAN+rVV10, with Löwdin's projections of the states", "program": "our DFT code", "known_error": "In our tests on 61 crystals, our DFT code and VASP agreed within 0.05 eV on a centre and 1 point on a share nine times in ten, but another choice of orbitals often changes a share by 10 to 60% of itself, and typically moves a centre by 0.1 eV, or by 0.3 for an early metal's d and 0.7 for a metal's p."}, "notes": ["Our DFT code projects the states on free atoms' orbitals, made orthogonal by Löwdin's method, and our own script averages over energy, so counts and shares are approximate.", "A shell's centre is the mean energy of the middle 80% of its filled states, over all its element's atoms, and its marks are the means around their 10% and 90% points. Its count includes its share of the bonds, so a formally empty shell has one too.", "Energies are from the valence-band top, and states are counted down to −12 eV, or −17 for Cs 5p, Ce 5d, Y 4d and Se 4p. A shell may have gaps between its marks, so its centre is a mean and needn't be a level. Weight in a distant band can pull a mark far out, and the centre too.", "The shares of the highest filled and the lowest empty state are means over any states that are degenerate with them. Those within 0.3 eV can differ, since a flatter band nearby can outweigh that state.", "The rest of the states lies in shells that aren't named, such as most elements' outer s, or in no orbital, as between the atoms. Most metals' empty p shells aren't projected on, so their neighbours' counts and shares take in part of that weight.", "The empty d shell of Cs isn't projected on, so the other atoms' shares take in part of that weight.", "The d shells of Ce and Y are wide enough to take in part of the neighbours' states, so their weight in the filled states can be too high.", "These states are calculated without spin–orbit coupling, which would split Ce 4f, Cs 5p and Se 4p.", "The remaining notes are on the crystal's structure and ground state.", "r²SCAN leaves the 4f electron of trivalent Ce at the Fermi level, which can make an insulator a metal. A partly filled 4f shell has several states in r²SCAN, and a calculation can end in one that is up to 0.1 eV per atom above the lowest.", "r²SCAN+rVV10 can choose the wrong magnetic order, or give one to a crystal that really has none."], "caution": "The crystal's structure or ground state is in some doubt; see the notes after the results.", "values": {"filled_shells": {"Cs 5p": {"electrons_per_atom": 6.0, "centre_eV": -9.49, "lower_mark_eV": -9.9, "upper_mark_eV": -9.3}, "Ce 5d": {"electrons_per_atom": 1.7, "centre_eV": null, "lower_mark_eV": null, "upper_mark_eV": -2.3}, "Ce 4f": {"electrons_per_atom": 1.2, "centre_eV": -0.24, "lower_mark_eV": -2.0, "upper_mark_eV": 0.0}, "Y 4d": {"electrons_per_atom": 1.7, "centre_eV": null, "lower_mark_eV": null, "upper_mark_eV": -2.4}, "Se 4p": {"electrons_per_atom": 4.8, "centre_eV": -2.66, "lower_mark_eV": -3.6, "upper_mark_eV": -1.9}}, "shares_within_0.3_eV_of_the_valence_band_top_percent": {"Ce 4f": 99}, "shares_within_0.3_eV_of_the_conduction_band_bottom_percent": {"Ce 4f": 82, "Ce 5d": 8, "Y 4d": 3, "Se 4p": 2, "the rest": 5}, "shares_of_the_highest_filled_state_percent": {"Ce 4f": 100}, "shares_of_the_lowest_empty_state_percent": {"Ce 5d": 47, "Y 4d": 20, "Se 4p": 5, "the rest": 28}, "other_spins_edge_below_the_valence_band_top_eV": 0.02, "other_spins_edge_above_the_conduction_band_bottom_eV": 0.03, "top_and_bottom_have_opposite_spins": false}, "structure": {"cell": {"a": 8.716, "c": 24.954}, "sites": [["Cs", "3a", 0, 0, 0], ["Cs", "9e", 0.5, 0, 0], ["Ce", "9d", 0.5, 0, 0.5], ["Y", "3b", 0, 0, 0.5], ["Se", "6c", 0, 0, 0.2309], ["Se", "18h", 0.1624, 0.8376, 0.5632]], "relaxed_in": "r²SCAN+rVV10", "starting_structure": "a calculated one from the Alexandria database"}, "ground_state": {"method": "r²SCAN+rVV10", "program": "our DFT code", "energy_above_hull_meV_per_atom": 4, "magnetic_order": "ferrimagnetic", "kind_of_order_is_decided_in_this_method": false}, "notes_on_the_results": {"notes": ["Part of Ce 5d lies far down, among the s bands, which pull its lower mark down to −11.8 eV, and can pull its centre too, which comes out at −3.75 eV, so neither is given as a value.", "Part of Y 4d lies far down, among the s bands, which pull its lower mark down to −11.3 eV, and can pull its centre too, which comes out at −3.60 eV, so neither is given as a value.", "The highest energy at which Cs 5p holds most of the states is −9.20 eV, and the next band begins 4.95 eV above that.", "The remaining notes are on the crystal's structure and ground state.", "The magnetic order is undecided, since the lowest states are too close to rank with confidence.", "Beside the open 4f shell of trivalent Ce, the gap in r²SCAN+rVV10 usually opens at the 4f levels, and one of this size was typically a third of HSE06's in our tests."]}, "run_times": {"this_property": ["Our DFT code, r²SCAN+rVV10 single point with density of states (16 atoms, 4×4×4 k-mesh, 8×8×8 k-mesh for the density of states, spin-polarised): 8.4 min on 16 vCPUs (Intel Xeon)."]}}